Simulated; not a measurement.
{"material": "amorphous Si₉Se₇₃Te₁₈", "family": "selector and phase-change alloys", "design": {"base": "Se", "second": "Te", "second_percent": 18, "third": "Si", "third_percent": 9, "fourth": null, "fourth_percent": 0}, "nominal_atomic_percent": {"Se": 73.0, "Si": 9.0, "Te": 18.0}, "method": "One cell of this glass, which learned potentials quenched from the melt and DFT then relaxed. One cell's values scatter about the glass's. The melts were cooled under a load, which was chosen to bring six trial glasses near their measured densities. So fast a quench leaves more disorder than a real glass has, and the composition may really crystallise or unmix. VASP then calculated the cells in r²SCAN+rVV10 at one k-point, without spin. A cell counts as relaxed if no force is over 0.15 eV/Å. A learned potential proposes how the ions follow a strain or a field, and directions in which it slides are pinned. That can leave one cell's modulus a fifth too high. The moduli are Voigt's averages, an upper bound. Neighbours are counted within 0.4 Å of the sum of their covalent radii but not across four-membered rings, and their means are over the atoms. The mean bond length averages each kind of bond's median. The formation energy is from the elements' crystals and molecules, whose runs had their own cutoff and k-meshes, with no correction. The electrons' responses are plain r²SCAN's. The spectrum is of independent electrons on a finer mesh, with the empty bands raised by HSE06's shift. Tauc's line is fitted where α is 100,000 to 400,000 per cm. The index is at 1550 nm, from that spectrum alone. The index leaves out the defects' absorption, below the Tauc gap or under 0.25 eV in r²SCAN. A nearly gapless cell's index can be a fifth from the others'.", "check_against_measurements": {"summary": "Against measurements on chalcogenide films and glasses, this method's mean error, and its root-mean-square error in a change, were: density 3% low and 4% (32 cases, and 1 with no value); Young's modulus 14% low and 20% (32 cases); index 7% high and 11% (18 cases); dielectric constant κ 4% high and 24% (8 cases, and 2 with no value); Tauc gap 22% low and 29% (27 cases). Over amorphous materials of all sorts, they were 1% high and 2% for 50 bond lengths, and 1% high and 13% for 53 coordination numbers. Between like materials the Tauc gap did no better than predicting no change. There were too few cases to judge dielectric constant κ. No formation energy or thermal conductivity was compared.", "properties": {"density": {"bar": "met", "least_change_taken_as_resolved": "10%"}, "Young's modulus": {"bar": "missed, with an error in a change of 20%, against a bar of 13% and 44% for predicting no change", "least_change_taken_as_resolved": "22%"}, "refractive index": {"bar": "missed, with an error in a change of 11%, against a bar of 3.5% and 22% for predicting no change", "least_change_taken_as_resolved": "13%"}, "mean bond length": {"bar": "missed, with an error in a change of 2.7% among films, against a bar of 2% and 22% for predicting no change", "least_change_taken_as_resolved": "4%"}, "mean coordination number": {"bar": "missed, with an error in a change of 13% (15% among films), against a bar of 10% and 69% for predicting no change", "least_change_taken_as_resolved": "17%"}}, "failed": {"Tauc gap, between like materials": "an error in a change of 29%, against a bar of 9% and 24% for predicting no change"}}, "atoms_in_the_cell": {"Se": 73, "Si": 9, "Te": 18}, "density_g_per_cm3": 4.344, "youngs_modulus_gpa": 13.492, "mean_coordination": 2.22, "mean_bond_length_angstrom": 2.425, "formation_energy_ev_per_atom": -0.044, "bulk_modulus_gpa": 11.354, "shear_modulus_gpa": 5.181, "failures": [], "structure_from_the_learned_potential": {"cubic_cell_side_angstrom": 14.788, "positions_angstrom": {"Se": [[2.771, 0.178, 13.323], [5.363, 2.418, 1.265], [3.569, 3.875, 4.391], [12.803, 14.448, 10.566], [5.494, 13.505, 6.394], [10.528, 14.717, 3.01], [7.852, 9.376, 0.862], [13.399, 7.575, 11.084], [6.507, 5.584, 9.578], [7.242, 3.765, 4.029], [11.403, 10.553, 7.003], [8.431, 0.141, 1.979], [2.602, 11.84, 8.302], [5.816, 9.851, 4.637], [0.251, 3.81, 11.014], [8.477, 12.533, 7.971], [11.562, 6.078, 3.435], [13.304, 12.461, 4.131], [3.414, 12.728, 13.504], [7.266, 10.823, 11.385], [8.964, 1.235, 6.121], [8.109, 9.664, 4.212], [12.229, 2.78, 4.92], [5.879, 2.679, 7.231], [8.441, 2.389, 10.327], [0.049, 2.683, 9.001], [1.212, 9.142, 13.264], [4.684, 8.125, 11.947], [0.221, 5.133, 3.138], [1.714, 2.383, 0.996], [11.699, 10.83, 9.291], [12.893, 3.077, 0.892], [8.149, 7.276, 4.039], [7.977, 8.119, 13.623], [2.811, 7.634, 4.106], [9.41, 3.51, 3.097], [7.942, 4.015, 14.413], [0.488, 0.294, 12.762], [14.051, 14.582, 14.698], [11.172, 5.98, 13.942], [7.016, 14.035, 3.739], [14.459, 14.465, 4.532], [9.692, 6.931, 2.325], [3.836, 10.043, 1.045], [4.181, 3.855, 13.062], [10.879, 0.02, 9.254], [14.571, 6.709, 7.446], [9.282, 0.211, 10.946], [10.091, 12.449, 6.288], [0.322, 11.469, 11.074], [9.217, 4.821, 7.095], [6.071, 12.824, 10.794], [6.316, 0.807, 12.878], [8.557, 8.367, 7.726], [3.457, 14.678, 3.17], [1.837, 13.139, 2.542], [3.383, 5.738, 1.159], [14.544, 12.298, 0.102], [2.571, 7.362, 12.48], [5.789, 6.333, 6.251], [3.913, 12.117, 11.283], [11.684, 9.964, 0.636], [7.017, 11.472, 0.232], [1.045, 0.498, 9.355], [3.244, 0.396, 8.622], [12.488, 7.462, 6.611], [0.143, 5.44, 14.088], [13.173, 8.152, 0.922], [5.271, 13.238, 2.467], [12.773, 3.359, 11.822], [6.093, 6.796, 13.405], [8.917, 12.691, 14.414], [3.029, 4.831, 8.373]], "Si": [[7.851, 3.237, 6.175], [7.569, 6.316, 7.671], [0.156, 4.048, 1.123], [10.272, 1.8, 4.331], [12.877, 4.47, 13.839], [3.57, 3.581, 0.466], [2.477, 5.54, 3.243], [5.218, 4.804, 7.854], [6.067, 2.813, 13.903]], "Te": [[2.362, 11.236, 4.381], [14.635, 10.855, 5.659], [4.877, 8.419, 2.539], [9.535, 11.654, 12.074], [5.993, 1.687, 10.476], [9.629, 4.491, 12.429], [12.893, 8.162, 4.139], [1.977, 3.537, 6.367], [2.708, 9.61, 7.067], [0.88, 9.02, 1.012], [13.806, 12.419, 9.237], [2.925, 13.602, 6.419], [0.224, 8.531, 9.154], [12.903, 11.031, 13.421], [9.437, 8.201, 10.121], [11.525, 6.345, 9.943], [13.29, 0.979, 6.401], [6.362, 11.243, 7.339]]}}, "structure_relaxed_by_dft": {"cubic_cell_side_angstrom": 14.702, "positions_angstrom": {"Se": [[2.878, 0.159, 13.264], [5.381, 2.602, 1.409], [3.441, 3.899, 4.409], [12.753, 14.16, 10.483], [5.467, 13.474, 5.602], [10.634, 0.085, 3.235], [7.741, 9.501, 0.938], [13.342, 7.683, 10.947], [6.209, 5.616, 9.667], [6.998, 3.577, 4.202], [11.283, 10.47, 6.743], [8.562, 0.145, 2.147], [2.736, 11.927, 8.239], [5.821, 10.123, 4.014], [0.168, 3.704, 10.945], [8.543, 12.637, 7.868], [11.421, 6.083, 3.442], [13.357, 12.564, 3.902], [3.491, 12.595, 13.473], [7.555, 10.734, 10.964], [8.82, 1.262, 6.315], [7.776, 9.039, 4.924], [12.055, 2.971, 5.196], [5.652, 2.691, 7.353], [8.456, 2.259, 10.248], [14.64, 2.583, 8.924], [1.245, 9.081, 13.151], [4.878, 8.433, 12.279], [0.1, 5.147, 3.126], [1.711, 2.365, 1.09], [11.441, 10.588, 9.066], [12.768, 3.017, 0.953], [7.893, 6.944, 3.874], [8.096, 7.962, 13.889], [2.718, 7.646, 4.106], [9.17, 3.526, 3.285], [7.955, 3.927, 14.428], [0.599, 0.271, 12.726], [14.083, 14.468, 14.675], [11.083, 5.865, 13.807], [7.347, 13.032, 3.154], [14.416, 14.607, 4.427], [9.622, 6.934, 2.252], [3.739, 9.922, 1.009], [4.174, 3.76, 13.029], [10.899, 0.051, 9.201], [14.477, 6.738, 7.361], [9.209, 0.012, 10.871], [10.113, 12.515, 6.159], [0.374, 11.34, 10.977], [9.002, 4.858, 7.248], [6.174, 12.685, 10.722], [6.353, 0.73, 12.963], [8.352, 8.396, 8.04], [3.832, 14.663, 2.798], [2.036, 13.203, 2.504], [3.207, 5.782, 1.128], [14.492, 12.166, 0.159], [2.755, 7.478, 12.312], [5.62, 6.384, 6.318], [4.043, 11.932, 11.285], [11.548, 9.842, 0.55], [6.989, 11.379, 14.428], [0.949, 0.411, 9.314], [3.195, 0.472, 8.707], [12.36, 7.465, 6.589], [0.12, 5.323, 13.96], [13.04, 7.985, 0.815], [5.557, 13.386, 1.7], [12.645, 3.117, 11.805], [6.096, 6.825, 13.624], [8.911, 12.606, 14.104], [2.766, 4.934, 8.301]], "Si": [[7.661, 3.237, 6.358], [7.352, 6.375, 7.814], [0.112, 4.003, 1.136], [10.141, 1.902, 4.569], [12.762, 4.337, 13.756], [3.535, 3.608, 0.527], [2.347, 5.567, 3.255], [4.985, 4.849, 7.894], [6.065, 2.765, 13.928]], "Te": [[2.454, 11.343, 4.393], [14.601, 10.951, 5.484], [4.82, 8.31, 2.443], [9.762, 11.661, 11.785], [6.005, 1.657, 10.585], [9.614, 4.195, 12.413], [12.773, 8.172, 4.133], [1.852, 3.447, 6.372], [2.692, 9.67, 7.038], [0.753, 8.858, 0.983], [13.639, 12.058, 9.145], [2.928, 13.713, 6.421], [0.247, 8.638, 9.031], [12.815, 10.949, 13.345], [9.286, 7.682, 10.35], [11.589, 6.328, 9.759], [13.181, 1.001, 6.359], [6.42, 11.545, 6.934]]}}, "run_times": ["melt and quench on a learned NEP in LAMMPS, and an anneal on PET-MAD-S 1.6, 6 runs (100 atoms): 838 to 1,277 s each on 4 vCPUs (AMD EPYC, Intel Xeon).", "r²SCAN+rVV10 relaxation in VASP, 6 runs (100 atoms): 1,126 to 2,092 s each on 16 vCPUs (AMD EPYC).", "r²SCAN response to a field in VASP, with no result: 135 s on 16 vCPUs (AMD EPYC).", "r²SCAN+rVV10 elastic constants in VASP, 6 runs (100 atoms): 929 to 1,348 s each on 16 vCPUs (AMD EPYC, Intel Xeon).", "HSE06 levels in VASP, 4 runs (100 atoms): 157 to 269 s each on 16 vCPUs (AMD EPYC, Intel Xeon).", "r²SCAN optical spectrum in VASP, 4 runs (100 atoms): 393 to 1,056 s each on 16 vCPUs (AMD EPYC, Intel Xeon).", "r²SCAN response to a field in VASP, 3 runs (100 atoms): 2,500 to 3,457 s each on 16 vCPUs (AMD EPYC).", "r²SCAN+rVV10 force constants in VASP, 3 runs (100 atoms): 839 to 1,420 s each on 16 vCPUs (AMD EPYC, Intel Xeon)."]}